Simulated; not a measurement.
{"formula": "Ce3Pb3Sn4", "space_group": "Cmmm", "property": "electric field gradients and quadrupole couplings", "method": {"name": "r²SCAN", "program": "dft", "known_error": "In our tests on 74 crystals, none a known magnet or with a U, 83 quadrupole couplings lay typically 10% from the measured ones, but small ones can be far off, and in four salts with nearly degenerate d orbitals Fe's Mössbauer splittings were mostly 1.6 to 3 times too large."}, "notes": ["The gradients are for atoms at rest. Vzz is the tensor's principal value of largest size. A site's number counts its element's sites in the structure's order.", "Spin–orbit coupling is left out, which can move the gradients at and beside Ce, Pb and Sn. In our tests it moved some heavy elements' by next to nothing, and Bi's in Bi₂Se₃ by over half.", "We haven't compared a gradient at Pb1 and Pb2 with measurement, so the known error doesn't cover it.", "The gradients are those of the magnetic state, whose order, uneven filling of the orbitals or slight distortion can give a site a gradient or an asymmetry that the structure's symmetry forbids. Where it makes a site's atoms differ, the largest is given.", "The remaining notes are on the crystal's structure and ground state.", "r²SCAN leaves the 4f electron of trivalent Ce at the Fermi level, which can make an insulator a metal. A partly filled 4f shell has several states in r²SCAN, and a calculation can end in one that is up to 0.1 eV per atom above the lowest.", "r²SCAN can give a metal moments that are too large, or that the real one lacks, and can choose the wrong order."], "caution": "Some of these results are doubtful; see the notes after them.", "structure": {"cell": {"a": 4.553, "b": 26.406, "c": 4.78}, "sites": [["Ce", "2a", 0, 0, 0], ["Ce", "4i", 0, 0.1864, 0], ["Pb", "2c", 0.5, 0, 0.5], ["Pb", "4j", 0, 0.0974, 0.5], ["Sn", "4i", 0, 0.4056, 0], ["Sn", "4j", 0, 0.2875, 0.5]], "relaxed_in": "r²SCAN", "starting_structure": "a calculated one from the Open Quantum Materials Database"}, "values": {"sites": {"Ce1": {"Vzz_1e21_V_per_m2": null}, "Ce2": {"Vzz_1e21_V_per_m2": null}, "Pb1": {"Vzz_1e21_V_per_m2": 45.2, "asymmetry": 0.03, "Vzz_axis": "along b"}, "Pb2": {"Vzz_1e21_V_per_m2": 38.5, "asymmetry": 0.5, "Vzz_axis": "along a"}, "Sn1": {"Vzz_1e21_V_per_m2": 20.1, "asymmetry": 0.58}, "Sn2": {"Vzz_1e21_V_per_m2": -19.3, "asymmetry": 0.73}}}, "ground_state": {"method": "r²SCAN", "program": "dft", "energy_above_hull_meV_per_atom": 5, "magnetic_order": "ferrimagnetic", "kind_of_order_is_decided_in_this_method": false}, "notes_on_the_results": {"notes": ["In 10²¹ V/m², Vzz comes out as −3.08 (asymmetry 0.35) at Ce1 and −3.46 (asymmetry 0.46) at Ce2. That isn't given as a value, since the f shell may be partly filled, and this calculation can't be relied on for which of its orbitals are filled.", "By Löwdin's projections, Pb1's p orbital along the axis of Vzz holds 0.66 electrons, and the two across it 0.87 each on average; Pb2's p orbital along the axis of Vzz holds 0.69 electrons, and the two across it 0.88 each on average. These counts move charge from anions to cations, so they compare only between sites with like neighbours, and to about 0.03 electron. In our tests such counts followed large changes of a gradient, but not always those of about 10%.", "At Sn1 and Sn2, a coarser mesh of k-points may change the gradient by up to a quarter, or by 0.04 × 10²¹ V/m² where it is small.", "The remaining notes are on the crystal's structure and ground state.", "The magnetic order is undecided, since the lowest states are too close to rank with confidence."]}, "run_times": {"this_property": ["r²SCAN single point with electric field gradients, 2 runs (10 atoms, spin-polarised): 4.2 min (630 k-points) and 12 min (1,440 k-points) on 16 vCPUs (Intel Xeon).", "r²SCAN single point (10 atoms, 480 k-points, spin-polarised): 2.1 min on 16 vCPUs (AMD EPYC).", "Together these used 5.0 vCPU-hours."]}}